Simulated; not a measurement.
{"formula": "Pt2SnGe2", "space_group": "C2/m", "property": "Mössbauer parameters", "of": {"nucleus": "119Sn"}, "method": {"name": "r²SCAN", "program": "dft", "known_error": "In our tests its isomer shifts missed 27 measured ones by 0.12 mm/s on average, and its splittings were typically a quarter off, and too large for tin(II)."}, "notes": ["The parameters are for atoms at rest. Velocities are for the γ ray of 23.87 keV. The splitting has the sign of eQVzz, for the excited level's tabulated quadrupole moment Q of −132 mb (Stone, IAEA, INDC(NDS)-0833, 2021).", "The isomer shift is against CaSnO₃ or SnO₂, from the density at the nucleus by a straight line that is fitted to the measured shifts of 27 sites. How well it ranks similar crystals hasn't been tested.", "Spin–orbit coupling is left out, which can move the gradients at and beside Pt and Sn. In our tests it moved some heavy elements' by next to nothing, and Bi's in Bi₂Se₃ by over half."], "values": {"sites": {"Sn": {"isomer_shift_mm_per_s": 2.0, "quadrupole_splitting_mm_per_s": 1.95, "Vzz_1e21_V_per_m2": -21.4, "asymmetry": 0.79, "Vzz_axis": "along a"}}}, "structure": {"cell": {"a": 8.832, "b": 3.709, "c": 5.953, "beta": 103.44}, "sites": [["Pt", "4i", 0.2563, 0, 0.8128], ["Sn", "2a", 0, 0, 0], ["Ge", "4i", 0.357, 0, 0.4487]], "relaxed_in": "r²SCAN", "starting_structure": "a calculated one from the Alexandria database"}, "ground_state": {"method": "r²SCAN", "program": "dft", "energy_above_hull_meV_per_atom": 59, "magnetic_order": "none"}, "notes_on_the_results": {"notes": ["By Löwdin's projections, Sn's valence shell holds 1.57 s and 2.57 p electrons, of which the p orbital along the axis of Vzz holds 1.05 electrons, and the two across it 0.76 each on average. These counts move charge from anions to cations, so they compare only between sites with like neighbours, and to about 0.03 electron. In our tests such counts followed large changes of a gradient, but not always those of about 10%. In a few test crystals an s electron was worth about +3.6 mm/s of shift, and a p electron −0.4."]}, "run_times": {"this_property": ["r²SCAN single point with electric field gradients, 2 runs (5 atoms): 13 s (1,944 k-points) and 26 s (4,500 k-points) on 16 vCPUs (AMD EPYC).", "r²SCAN single point (5 atoms, 972 k-points): 26 s on 4 vCPUs (AMD EPYC).", "Together these used 12 vCPU-minutes."]}}